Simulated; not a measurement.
{"formula": "Nb4AlC2S", "space_group": "P-6m2", "property": "plasma frequency and Fermi velocity", "method": {"name": "r²SCAN", "program": "The DFT code and BoltzTraP2 26.3.1", "known_error": "In our tests on 28 metals, its plasma frequencies missed the measured ones by 13% in the median and were mostly too high, most of all in the magnets Fe and FeSn, at 1.7 and 2.6 times the measured."}, "notes": ["BoltzTraP2 interpolated the bands from 176 irreducible k-points. The sums over the Fermi surface are at 300 K, without spin–orbit coupling. The plasma frequency is Drude's, unscreened. All electrons are taken to have one mean free path λ, which isn't calculated. Correlations that make electrons heavier are left out."], "structure": {"cell": {"a": 3.21, "c": 12.727}, "sites": [["Nb", "2g", 0, 0, 0.3583], ["Nb", "2h", "1/3", "2/3", 0.1741], ["Al", "1a", 0, 0, 0], ["C", "2i", "2/3", "1/3", 0.2646], ["S", "1d", "1/3", "2/3", 0.5]], "relaxed_in": "r²SCAN", "starting_structure": "a calculated one from the Open Quantum Materials Database"}, "values": {"plasma_frequency_eV": 4.5, "rms_fermi_velocity_1e5_m_per_s": 6.27, "resistivity_times_mean_free_path_1e-16_ohm_m2": 15.8, "lowest_plasma_frequency_eV": 1.76, "highest_plasma_frequency_eV": 5.37, "resistivity_times_mean_free_path_along_best_axis_1e-16_ohm_m2": 11.2, "resistivity_times_mean_free_path_along_worst_axis_1e-16_ohm_m2": 87.6}, "ground_state": {"method": "r²SCAN", "program": "dft", "energy_above_hull_meV_per_atom": 30, "magnetic_order": "none"}, "notes_on_the_results": {"notes": ["The plasma frequency is 5.37 eV in the ab plane and 1.76 along c, with a root mean square of 4.50. On their own k-mesh, these sums have 0.28 states per eV and atom at the Fermi level.", "The resistivity times λ is 11.2 × 10⁻¹⁶ Ω m² in the ab plane and 87.6 along c, with a harmonic mean of 15.8."]}, "run_times": {"this_property": ["r²SCAN single point with band energies, 2 runs (8 atoms, 432 k-points): 16 s (bands at 81 k-points) and 17 s (bands at 176 k-points) on 4 vCPUs (AMD EPYC).", "r²SCAN single point with band energies (8 atoms, 432 k-points, bands at 320 k-points): 13 s on 16 vCPUs (AMD EPYC).", "BoltzTraP2, band interpolation and Boltzmann transport, 2 runs (8 atoms, 5 bands): 7 s (81 irreducible k-points) and 7 s (176 irreducible k-points) on 4 vCPUs (AMD EPYC).", "Together these used 6.6 vCPU-minutes."]}}